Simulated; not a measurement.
{"formula": "Cs2RbScBi2", "space_group": "Ibam", "property": "relaxed structure and formation energy", "method": {"name": "r²SCAN+rVV10", "program": "our DFT code"}, "notes": ["The values with spin–orbit coupling rest on a further run, with no atom moved. All the others leave it out. In our tests on six compounds, our DFT code and VASP differed by 0.01 eV per atom on average in the coupling's effect on the formation energy.", "The hull is built from a list of measured and predicted phases of these elements, in the same method. Most of those were relaxed by a learned potential and then loosely by DFT, which in a few left the potential's cell as it was.", "In our tests the cohesive energies of 22 transition metals missed by 0.4 eV per atom on average, and a compound carries its elements' errors in proportion.", "Without spin–orbit coupling, which lowers free atoms of Tl, Pb, Bi and Po, the cohesive energy is too high.", "The formation energy is relative to bcc Cs, bcc Rb, hcp Sc (ferromagnetic in r²SCAN+rVV10, unlike the real metal; the moments lower that metal by about 40 meV per Sc atom) and rhombohedral Bi.", "Our list of phases has no other structure of this formula, so none was compared.", "Without spin–orbit coupling, the gap in r²SCAN+rVV10 of a compound of Pb, Bi or Po can be far wider than the real one, as it is in PbTe and Bi₂Te₃.", "With spin–orbit coupling a gap in r²SCAN+rVV10 is usually too narrow, so it needn't be nearer the real one than the gap without."], "structure": {"cell": {"a": 8.495, "b": 17.155, "c": 7.58}, "sites": [["Cs", "8j", 0.2497, 0.3213, 0], ["Rb", "4a", 0, 0, 0.25], ["Sc", "4b", 0.5, 0, 0.25], ["Bi", "8j", 0.1863, 0.5951, 0]], "relaxed_in": "r²SCAN+rVV10", "before_relaxation": {"source": "a calculated one from the Alexandria database", "space_group": "Ibam", "cell": {"a": 8.814, "b": 17.383, "c": 7.688}, "sites": [["Cs", "8j", 0.2268, 0.3199, 0], ["Rb", "4a", 0, 0, 0.25], ["Sc", "4b", 0.5, 0, 0.25], ["Bi", "8j", 0.1861, 0.5926, 0]]}}, "values": {"formation_energy_eV_per_atom": -0.684, "energy_above_hull_meV_per_atom": 0, "cohesive_energy_eV_per_atom": 2.63, "band_gap_eV": 0.91, "gap_is_direct": true, "least_direct_gap_eV": 0.91, "density_g_per_cm3": 4.9, "volume_Å3_per_atom": 46.03, "magnetic_order": "none", "formation_energy_with_spin_orbit_eV_per_atom": -0.669, "band_gap_with_spin_orbit_eV": 0.74, "least_direct_gap_with_spin_orbit_eV": 0.74, "dimensions_of_bonding": 3, "is_polar": false, "nearest_neighbours_Å": {"Sc–Bi": 2.96, "Rb–Bi": 3.65, "Cs–Bi": 3.92}, "neighbours": {"Cs": "4 Bi (1 at 3.92, 1 at 3.97 and 2 at 4.09 Å), 2 Sc at 4.18 Å, 2 Rb at 4.19 Å and 4 Cs (2 at 4.51 and 2 at 4.90 Å) [1 more Bi at 4.73 Å]", "Rb": "4 Bi at 3.65 Å, 2 Rb at 3.79 Å and 4 Cs at 4.19 Å", "Sc": "4 Bi at 2.96 Å, 2 Sc at 3.79 Å and 4 Cs at 4.18 Å", "Bi": "2 Sc at 2.96 Å (80° apart), 2 Rb at 3.65 Å and 4 Cs (1 at 3.92, 1 at 3.97 and 2 at 4.09 Å) [1 more Cs at 4.73 Å]"}, "lowest_mixture_of_other_formulas": [{"formula": "Cs3ScBi2", "space_group": "Ibam", "share_of_atoms": 0.667, "formation_energy_eV_per_atom": -0.679, "structure_is_by_analogy": true}, {"formula": "Rb3ScBi2", "space_group": "Ibam", "share_of_atoms": 0.333, "formation_energy_eV_per_atom": -0.643, "structure_is_by_analogy": true}], "energy_above_that_mixture_meV_per_atom": -17}, "notes_on_the_results": {"notes": ["DFT reaches this structure both by itself and after a learned potential has taken the relaxation's first steps. No distortion of lower symmetry was looked for, except any that an order of spins or orbitals brings, so the crystal may be unstable against one.", "The relaxed crystal is itself among the listed phases, one from Alexandria.", "No moments survive from a start with parallel spins.", "The band gap is direct, at Γ.", "Spin–orbit coupling changes the gap by at most a third, and on average narrows the direct gaps by under a third of the least one, so the bands are taken not to be inverted by it."], "on_the_method": {"known_error": "On compounds with a large volume per atom in our tests, it missed measured formation enthalpies by 0.06 eV per atom and volumes by 1.7% on average. Its competing phases and elements may have used any of our builds. Put on one zero, their energies agreed within 0.13 meV per atom in nine of ten, but about one magnetic run in fifty ended in another state."}}, "run_times": {"relaxation_and_ground_state": ["The learned potential PET-MAD, first guess at the structure, which DFT may not use (12 atoms): 16 s on 4 vCPUs (AMD EPYC).", "Our DFT code, r²SCAN+rVV10 single point, 3 runs (12 atoms): from 19 s (24 k-points) to 56 s (16 k-points, spin-polarised) on 4 vCPUs (Intel Xeon), summing to 1.9 min.", "Our DFT code, r²SCAN+rVV10 single point, 2 runs (12 atoms, 128 k-points): 15 to 25 s each on 16 vCPUs (Intel Xeon).", "Our DFT code, r²SCAN+rVV10 relaxation, 2 runs (12 atoms): 7 s (75 k-points, 2 steps) and 8 s (32 k-points, 6 steps) on 16 vCPUs (AMD EPYC).", "Our DFT code, r²SCAN+rVV10 relaxation (12 atoms, 16 k-points, 5 steps): 39 s on 4 vCPUs (Intel Xeon).", "Our DFT code, r²SCAN+rVV10 single point with band energies (12 atoms, 48 k-points, bands at 62 k-points): 14 s on 16 vCPUs (AMD EPYC).", "Our DFT code, r²SCAN+rVV10 single point with band energies (12 atoms, 48 k-points, bands at 4 k-points): 31 s on 4 vCPUs (Intel Xeon).", "Our DFT code, r²SCAN+rVV10+SOC single point with band energies, 2 runs (12 atoms, 24 k-points): 14 s (bands at 9 k-points) and 19 s (with a search for the band edges over many further k-points) on 16 vCPUs (AMD EPYC).", "Together these used 40 vCPU-minutes."]}}